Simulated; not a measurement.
{"formula": "FeNi2Rh3", "space_group": "Cmmm", "property": "electric field gradients and quadrupole couplings", "method": {"name": "r²SCAN", "program": "our DFT code", "known_error": "In our tests on 74 crystals, none a known magnet or with a U, 83 quadrupole couplings lay typically 10% from the measured ones, but small ones can be far off, and in four salts with nearly degenerate d orbitals Fe's Mössbauer splittings were mostly 1.6 to 3 times too large."}, "notes": ["The gradients are for atoms at rest. Vzz is the tensor's principal value of largest size. A coupling is the size of eQVzz/h, for the isotope's tabulated quadrupole moment Q (Stone, IAEA, INDC(NDS)-0833, 2021). A site's number counts its element's sites in the structure's order.", "The gradients are those of the magnetic state, whose order, uneven filling of the orbitals or slight distortion can give a site a gradient or an asymmetry that the structure's symmetry forbids. Where it makes a site's atoms differ, the largest is given. An NQR line leaves out the hyperfine field of that order, which would split it.", "The remaining notes are on the crystal's structure and ground state.", "r²SCAN puts the magnetic metals Cr, Fe and Co too low in energy beside many of their compounds, so one that has been made can seem unstable, most of all where that element is among its competing phases.", "r²SCAN can give a metal moments that are too large, or that the real one lacks, and can choose the wrong order."], "caution": "Some of these results are doubtful; see the notes after them.", "values": {"sites": {"Fe": {"Vzz_1e21_V_per_m2": -2.45, "asymmetry": 0.03}, "Ni1": {"Vzz_1e21_V_per_m2": 1.28, "asymmetry": 0.22, "Vzz_axis": "along a", "isotope": "61Ni", "quadrupole_coupling_size_MHz": 5.02, "highest_NQR_line_MHz": 2.53}, "Ni2": {"Vzz_1e21_V_per_m2": -2.64, "asymmetry": 0.56, "Vzz_axis": "along c", "isotope": "61Ni", "quadrupole_coupling_size_MHz": 10.4, "highest_NQR_line_MHz": 5.44}, "Ni3": {"Vzz_1e21_V_per_m2": -2.37, "asymmetry": 0.28, "Vzz_axis": "along c", "isotope": "61Ni", "quadrupole_coupling_size_MHz": 9.29, "highest_NQR_line_MHz": 4.71}, "Rh1": {"Vzz_1e21_V_per_m2": -0.52, "asymmetry": 0.11}, "Rh2": {"Vzz_1e21_V_per_m2": -0.51, "asymmetry": 0.64}}}, "structure": {"cell": {"a": 3.763, "b": 11.298, "c": 7.176}, "sites": [["Fe", "4i", 0, 0.3408, 0], ["Ni", "2a", 0, 0, 0], ["Ni", "2d", 0, 0, 0.5], ["Ni", "4j", 0, 0.3318, 0.5], ["Rh", "4l", 0, 0.5, 0.254], ["Rh", "8n", 0, 0.1665, 0.251]], "relaxed_in": "r²SCAN", "starting_structure": "a calculated one from the Alexandria database"}, "ground_state": {"method": "r²SCAN", "program": "our DFT code", "energy_above_hull_meV_per_atom": 60, "magnetic_order": "ferromagnetic"}, "notes_on_the_results": {"notes": ["By Löwdin's projections, Ni1's d orbitals hold 8.73 electrons, and dxy + dx²−y² − (dxz + dyz)/2 − dz² is +0.02, with z along the axis of Vzz; Ni2's d orbitals hold 8.71 electrons, and dxy + dx²−y² − (dxz + dyz)/2 − dz² is −0.04, with z along the axis of Vzz; Ni3's d orbitals hold 8.71 electrons, and dxy + dx²−y² − (dxz + dyz)/2 − dz² is −0.04, with z along the axis of Vzz. These counts move charge from anions to cations, so they compare only between sites with like neighbours, and to about 0.03 electron. A positive imbalance makes Vzz more positive, but uneven p orbitals, which aren't counted, often outweigh it.", "The gradient at Ni1, Ni2 and Ni3 is less sure than the known error says. In our repeats of gradients over 0.3 × 10²¹ V/m² that passed our other checks, our DFT code's and VASP's sizes differed by over a quarter at 17 of 48 sites of Ni and 12 of 44 of Ir, against 4% of all others.", "At Fe, Rh1 and Rh2, a coarser mesh of k-points may change the gradient by up to a quarter, or by 0.04 × 10²¹ V/m² where it is small.", "The remaining notes are on the crystal's structure and ground state.", "The ground state leaves out spin–orbit coupling, which is strong on Rh, and can change or remove the moments, and with them the order and any gap."]}, "run_times": {"this_property": ["Our DFT code, r²SCAN single point with electric field gradients, 2 runs (12 atoms, spin-polarised): 84 s (600 k-points) and 2.9 min (1,152 k-points) on 16 vCPUs (Intel Xeon).", "Our DFT code, r²SCAN single point (12 atoms, 600 k-points, spin-polarised): 92 s on 16 vCPUs (Intel Xeon).", "Together these used 93 vCPU-minutes."]}}